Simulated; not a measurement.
{"formula": "ZrTaCo2", "space_group": "Amm2", "property": "electric field gradients and quadrupole couplings", "method": {"name": "r²SCAN", "program": "dft", "known_error": "In our tests on 74 crystals, none a known magnet or with a U, 83 quadrupole couplings lay typically 10% from the measured ones, but small ones can be far off, and in four salts with nearly degenerate d orbitals Fe's Mössbauer splittings were mostly 1.6 to 3 times too large."}, "notes": ["The gradients are for atoms at rest. Vzz is the tensor's principal value of largest size. A coupling is the size of eQVzz/h, for the isotope's tabulated quadrupole moment Q (Stone, IAEA, INDC(NDS)-0833, 2021). A site's number counts its element's sites in the structure's order.", "Spin–orbit coupling is left out, which can move the gradients at and beside Ta. In our tests it moved some heavy elements' by next to nothing, and Bi's in Bi₂Se₃ by over half.", "The gradients are those of the magnetic state, whose order, uneven filling of the orbitals or slight distortion can give a site a gradient or an asymmetry that the structure's symmetry forbids. Where it makes a site's atoms differ, the largest is given. An NQR line leaves out the hyperfine field of that order, which would split it.", "The remaining notes are on the crystal's structure and ground state.", "r²SCAN puts the magnetic metals Cr, Fe and Co too low in energy beside many of their compounds, so one that has been made can seem unstable, most of all where that element is among its competing phases.", "r²SCAN can give a metal moments that are too large, or that the real one lacks, and can choose the wrong order."], "caution": "Some of these results are doubtful; see the notes after them.", "structure": {"cell": {"a": 4.054, "b": 3.069, "c": 9.709}, "sites": [["Zr", "2a", 0, 0, 0], ["Ta", "2b", 0.5, 0, 0.2797], ["Co", "2a", 0, 0, 0.733], ["Co", "2b", 0.5, 0, 0.557]], "relaxed_in": "r²SCAN", "starting_structure": "a calculated one from the Alexandria database"}, "values": {"sites": {"Zr": {"Vzz_1e21_V_per_m2": 4.64, "asymmetry": 0.53, "isotope": "91Zr", "quadrupole_coupling_size_MHz": 19.7, "highest_NQR_line_MHz": 5.64}, "Ta": {"Vzz_1e21_V_per_m2": 4.69, "asymmetry": 0.14, "isotope": "181Ta", "quadrupole_coupling_size_MHz": 360, "highest_NQR_line_MHz": 77.0}, "Co1": {"Vzz_1e21_V_per_m2": 5.64, "asymmetry": 0.3, "Vzz_axis": "along b", "isotope": "59Co", "quadrupole_coupling_size_MHz": 57.3, "highest_NQR_line_MHz": 12.2}, "Co2": {"Vzz_1e21_V_per_m2": -5.75, "asymmetry": 0.89, "Vzz_axis": "along c (towards a neighbouring Ta)", "isotope": "59Co", "quadrupole_coupling_size_MHz": 58.4, "highest_NQR_line_MHz": 11.4}}}, "ground_state": {"method": "r²SCAN", "program": "dft", "energy_above_hull_meV_per_atom": 101, "magnetic_order": "ferrimagnetic"}, "notes_on_the_results": {"notes": ["By Löwdin's projections, Co1's d orbitals hold 7.86 electrons, and dxy + dx²−y² − (dxz + dyz)/2 − dz² is +0.07, with z along the axis of Vzz; Co2's d orbitals hold 7.88 electrons, and dxy + dx²−y² − (dxz + dyz)/2 − dz² is 0.00, with z along the axis of Vzz. These counts move charge from anions to cations, so they compare only between sites with like neighbours, and to about 0.03 electron. A positive imbalance makes Vzz more positive, but uneven p orbitals, which aren't counted, often outweigh it.", "At Zr and Ta, a coarser mesh of k-points may change the gradient by up to a quarter, or by 0.04 × 10²¹ V/m² where it is small.", "Where the asymmetry is near 1, Vzz's sign and axis say little.", "The remaining notes are on the crystal's structure and ground state.", "Another structure of this formula, one from Alexandria in space group P2_1/m, lies 16 meV per atom below the crystal."]}, "run_times": {"this_property": ["r²SCAN single point with electric field gradients, 2 runs (4 atoms, spin-polarised): 3.2 min (6,480 k-points) and 7.0 min (16,416 k-points) on 16 vCPUs (AMD EPYC).", "r²SCAN single point (4 atoms, 3,600 k-points, spin-polarised): 83 s on 16 vCPUs (AMD EPYC).", "Together these used 3.1 vCPU-hours."]}}